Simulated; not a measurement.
{"formula": "MnZrS4", "space_group": "P2/m", "property": "relaxed structure and formation energy", "method": {"name": "r²SCAN+rVV10", "program": "dft", "known_error": "On layered crystals in our tests, it missed measured formation enthalpies by 0.08 eV per atom and volumes by 1.9% on average. Its competing phases and elements may have used any of our builds. Put on one zero, their energies agreed within 0.13 meV per atom in nine of ten, but about one magnetic run in fifty ended in another state."}, "notes": ["A learned potential took the relaxation's first steps, and DFT finished it. No distortion of lower symmetry was looked for, except any that an order of spins or orbitals brings, so the crystal may be unstable against one.", "The hull is built from a list of measured and predicted phases of these elements, in the same method. Most of those were relaxed by a learned potential and then loosely by DFT, which in a few left the potential's cell as it was.", "In our tests the cohesive energies of 22 transition metals missed by 0.4 eV per atom on average, and a compound carries its elements' errors in proportion.", "A label such as S1 counts that element's sites, in the structure's order.", "Our list of phases has no other structure of this formula, so none was compared.", "Its gap is called direct or indirect in the zone of the magnetic cell, which is twice as large as the crystal's primitive cell and folds its bands.", "Without a U, the gap in r²SCAN+rVV10 of a compound with moments on an open d shell can be several times too narrow.", "r²SCAN+rVV10 can choose the wrong magnetic order, or give one to a crystal that really has none."], "values": {"formation_energy_eV_per_atom": -1.221, "energy_above_hull_meV_per_atom": 106, "cohesive_energy_eV_per_atom": 4.85, "band_gap_eV": 0.48, "gap_is_direct": false, "least_direct_gap_eV": 0.82, "density_g_per_cm3": 3.72, "volume_Å3_per_atom": 20.44, "magnetic_order": "antiferromagnetic", "kind_of_order_is_decided_in_this_method": true, "net_moment_μB_per_formula_unit": 0.0, "dimensions_of_bonding": 2, "is_polar": false, "nearest_neighbours_Å": {"Mn–S": 2.38, "Zr–S": 2.54}, "neighbours": {"Mn": "6 S (4 at 2.38 and 2 at 2.39 Å) [MnS₆ octahedron, angles 84 to 96°]", "Zr": "6 S (4 at 2.54 and 2 at 2.55 Å) [ZrS₆ octahedron, angles 86 to 94°]", "S1": "1 Mn at 2.39 Å and 2 Zr at 2.54 Å", "S2": "2 Mn at 2.38 Å and 1 Zr at 2.55 Å"}, "shortest_distances_of_other_pairs_Å": {"Mn–Zr": 3.5, "Mn–Mn": 3.53, "Zr–Zr": 3.53}, "lowest_mixture_of_other_formulas": [{"formula": "ZrS3", "space_group": "P2_1/m", "share_of_atoms": 0.667, "formation_energy_eV_per_atom": -1.439, "structure_is_from": "the Materials Project"}, {"formula": "MnS", "space_group": "F-43m", "share_of_atoms": 0.333, "formation_energy_eV_per_atom": -1.103, "structure_is_from": "the Materials Project"}], "energy_above_that_mixture_meV_per_atom": 106}, "structure": {"cell": {"a": 6.035, "b": 3.533, "c": 5.752, "beta": 89.4}, "sites": [["Mn", "1a", 0, 0, 0], ["Zr", "1e", 0.5, 0.5, 0], ["S", "2m", 0.312, 0, 0.2514], ["S", "2n", 0.1443, 0.5, 0.765]], "relaxed_in": "r²SCAN+rVV10", "before_relaxation": {"source": "a calculated one from the Alexandria database", "space_group": "P2/m", "cell": {"a": 6.032, "b": 3.538, "c": 6.399, "beta": 90.39}, "sites": [["Mn", "1a", 0, 0, 0], ["Zr", "1e", 0.5, 0.5, 0], ["S", "2m", 0.3142, 0, 0.228], ["S", "2n", 0.1382, 0.5, 0.7867]]}}, "notes_on_the_results": {"notes": ["Through its 6 S, Mn shares edges with 2 Mn and 4 Zr. Through its 6 S, Zr shares edges with 4 Mn and 2 Zr.", "The strongest bonds, judged by their lengths, form layers, and the shortest contact between those is S–S at 3.53 Å.", "The formation energy is relative to antiferromagnetic δ-Mn (lower in r²SCAN+rVV10 than its usual form), ω-Zr (lower in r²SCAN+rVV10 than its usual form) and orthorhombic S₈.", "The MnS in the mixture lies 13 meV per atom below its usual form, which is in space group Fm-3m (COD 9008675)."]}, "run_times": {"relaxation_and_ground_state": ["The learned potential PET-OMat, first guess at the structure, which DFT may not use (6 atoms): 12 s on 4 vCPUs (AMD EPYC).", "r²SCAN+rVV10 single point, 14 runs (spin-polarised): from 8 s (6 atoms, 90 k-points, light settings) to 16 s (6 atoms, 240 k-points, light settings) on 4 vCPUs, summing to 2.8 min.", "r²SCAN+rVV10 single point, 5 runs (spin-polarised): from 7 s (6 atoms, 384 k-points) to 10 s (12 atoms, 120 k-points, light settings) on 16 vCPUs (AMD EPYC), summing to 42 s.", "r²SCAN+rVV10 relaxation, 5 runs (spin-polarised): from 7 s (6 atoms, 144 k-points, 4 steps) to 14 s (6 atoms, 288 k-points, 4 steps) on 16 vCPUs (AMD EPYC), summing to 55 s.", "r²SCAN+rVV10 single point with band energies, 3 runs (12 atoms, 160 k-points, spin-polarised): from 12 s (bands at 48 k-points) to 21 s (bands at 169 k-points) on 16 vCPUs (AMD EPYC), summing to 45 s.", "Together these used 50 vCPU-minutes."]}}